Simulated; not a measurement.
{"material": "amorphous SiO₂/largely crystalline HfO₂ with an oxide layer of Na", "family": "dipole layers between amorphous silica and largely crystalline hafnia", "design": {"dopant": "Na", "codopant": null, "share": 50}, "added_cations_1e14_per_cm2": {"Na": 7.26}, "method": "Learned potentials made this structure. NEP89 quenched the two films, and PET-MAD relaxed them, and then, with every mass set to 25 u, melted the middle of the stack at 5000 K, held it at 3200 K for 4.5 ps, cooled it to 1400 K in 9 ps and then to 100 K, and relaxed it. r²SCAN at 500 eV (PAW, Γ point, dipole correction) then relaxed it for up to 12 steps, towards 0.12 eV/Å. Atoms tagged 0 stayed where the potentials put them, and those tagged 2 moved as one body. The undoped stacks' and crystalline oxides' values were calculated beforehand in the DFT code, with the same PAW files. A threshold shift is the vacuum step of a blank, which is the same stack with a layer of HfO₂, less this stack's.", "check_against_measurements": "This method missed its check: for six elements, differences between mean shifts were 0.32 V off, where 0.25 was allowed and predicting no change gives 0.44. That supports a large change's direction, and not its size. The other quantities are unchecked. No measured shift was compared for Na.", "limits": "There is no silicon channel, gate metal or fixed charge, and the layer was put at the interface by hand. The potentials have no explicit long-range electrostatics. PET-MAD's energies favour large dipoles more than r²SCAN's do, so it probably exaggerates differences between layers. The slab's free faces can set its gap. The melt's height is fixed by an assumed volume for each oxide, which the added thickness mostly repeats.", "note": "This is one small glass. Its step scatters from glass to glass by 0.6 to 1.2 V, depending on the layer, so only the mean of many is a prediction. A state's shares are as the DFT code divides it among the atoms, and another division would give other shares.", "zero_of_the_shifts": "The blank only adds HfO₂ to HfO₂, which should shift nothing, yet its vacuum step lies 0.26 ± 0.05 V from that of the stack with no layer, for an unknown cause. So the zero of these shifts is unsure by about that much, and those from the blank were mostly more negative than the measured ones.", "threshold_shift_of_all_cells_V": {"mean": -1.595, "standard_error": 0.097, "cells": 127, "mean_from_the_stack_with_no_layer": -1.33}, "r2SCAN": {"vacuum_step_hafnia_less_silica_eV": 0.425, "slab_gap_eV": 3.69, "highest_filled_state_shares": {"O": 0.94, "Si": 0.0, "Hf": 0.05, "Na": 0.01}, "lowest_empty_state_shares": {"O": 0.66, "Si": 0.21, "Hf": 0.01, "Na": 0.11}, "threshold_shift_V": -2.115, "largest_force_left_eV_per_angstrom": 0.075, "dopants": {"Na": {"effective_coordination_number": 3.76, "oxygen_bond_angstrom": 2.335, "share_of_its_oxygens_on_Si": 0.61, "share_of_its_oxygens_on_Hf": 0.52}}, "Si_O_Si_bridges": 45, "oxygens_on_one_Si": 6, "O_O_bonds": 0}, "structure_from_the_learned_potentials": {"cell_angstrom": [10.5, 10.5, 28.0], "elements": "O O O O O O O O O Si O O Si Si O Si Si Si O O O O O O O Si O O O O O Si O O O O O O O O O O Si Si Si O Si O O O Si O O O Si Si O O Si Si Si O Si O Si Si O O Si O Si Si O Hf O O O O O O O Hf Hf O O O Hf Hf O Hf O O O Hf Hf O Hf O O O Hf O O O O O O Hf O O O O Hf O O Hf O Hf Hf O O O O Hf O Hf O O O O O Hf O Hf Hf O Hf Hf O Hf O Hf O O Na Na Na O Na Na Na O O Na Na O", "tags": "100100010010101110101101110110001101111000110010000000101110111110110000222121121221112121122211111112121211212221111122122112111222221221222122111111111111", "positions_angstrom": [[2.793, 2.736, 10.164], [7.977, 2.748, 6.806], [0.426, 9.484, 7.388], [2.572, 9.965, 12.304], [2.584, 2.646, 5.679], [4.185, 0.449, 6.14], [9.515, 9.741, 5.202], [1.727, 5.863, 9.86], [2.039, 4.202, 7.705], [7.746, 1.691, 8.002], [0.016, 9.456, 12.034], [6.371, 1.012, 7.545], [2.57, 1.279, 9.423], [0.568, 9.525, 5.762], [6.365, 3.773, 13.766], [5.382, 5.316, 9.584], [1.794, 6.053, 11.507], [9.56, 9.828, 8.176], [6.401, 10.321, 10.164], [1.297, 8.131, 5.265], [8.567, 6.025, 10.122], [4.013, 0.597, 9.601], [8.597, 4.931, 5.565], [8.088, 8.179, 11.595], [7.603, 2.108, 9.572], [3.593, 3.576, 11.32], [0.085, 3.268, 6.177], [7.308, 5.862, 12.48], [6.078, 6.649, 10.305], [8.351, 9.051, 7.421], [9.152, 0.88, 8.006], [5.559, 10.349, 6.798], [4.146, 2.713, 12.584], [0.34, 6.006, 12.086], [2.138, 6.81, 7.44], [1.377, 0.513, 10.225], [9.553, 9.24, 9.658], [5.532, 1.211, 14.209], [2.577, 4.651, 11.968], [9.245, 4.48, 8.149], [2.243, 1.184, 7.831], [7.773, 6.522, 7.516], [7.491, 6.717, 11.145], [3.596, 8.689, 12.151], [9.147, 3.828, 6.64], [1.614, 5.299, 5.382], [5.665, 2.412, 13.197], [8.038, 7.598, 5.179], [1.598, 0.23, 5.429], [6.657, 4.666, 8.776], [1.607, 3.85, 6.187], [4.051, 5.562, 8.698], [10.165, 6.702, 6.545], [6.602, 9.758, 5.658], [7.194, 1.083, 10.771], [1.216, 6.734, 6.105], [0.831, 1.443, 12.696], [4.498, 8.705, 13.493], [4.972, 9.807, 9.59], [2.69, 1.112, 6.262], [7.76, 4.652, 13.575], [2.746, 7.292, 12.002], [9.136, 9.382, 11.19], [4.367, 8.794, 10.694], [1.166, 0.161, 11.833], [8.066, 5.465, 8.696], [4.923, 4.284, 10.732], [8.471, 0.349, 11.49], [8.619, 6.443, 6.143], [5.19, 9.317, 8.03], [2.451, 5.576, 8.453], [8.099, 9.102, 5.809], [5.521, 3.877, 21.004], [4.051, 7.377, 22.391], [2.755, 2.13, 22.766], [4.257, 8.455, 16.476], [5.198, 9.127, 22.816], [6.505, 6.855, 17.266], [9.052, 2.297, 18.622], [8.05, 3.878, 20.814], [7.232, 3.862, 16.914], [6.637, 5.627, 21.294], [1.386, 2.13, 21.291], [6.423, 1.932, 19.242], [6.778, 9.249, 15.425], [1.594, 5.81, 14.788], [1.388, 9.129, 21.289], [1.486, 5.495, 16.651], [10.449, 2.127, 22.818], [4.854, 0.514, 18.927], [0.652, 0.544, 17.08], [2.756, 9.132, 22.764], [2.754, 5.633, 22.765], [4.051, 0.377, 22.394], [10.208, 3.918, 18.836], [5.764, 0.599, 17.078], [3.417, 4.334, 18.778], [3.417, 5.957, 17.295], [0.837, 7.24, 17.325], [8.107, 5.632, 14.834], [7.447, 9.058, 17.293], [2.801, 7.379, 20.806], [3.184, 10.416, 18.247], [5.196, 5.626, 22.816], [0.803, 9.191, 19.23], [8.005, 5.63, 22.77], [1.044, 2.169, 19.168], [7.326, 2.01, 17.54], [0.271, 3.879, 21.004], [5.902, 9.079, 18.89], [0.272, 7.379, 21.003], [10.449, 9.129, 22.816], [9.302, 7.378, 22.396], [1.436, 5.172, 19.119], [8.441, 0.365, 17.109], [8.174, 5.612, 16.904], [9.1, 5.68, 18.859], [4.911, 10.073, 15.406], [4.05, 3.876, 22.394], [8.051, 0.378, 20.812], [8.826, 9.208, 18.884], [8.007, 2.13, 22.771], [8.052, 7.377, 20.812], [2.366, 1.54, 17.36], [4.937, 5.555, 19.236], [6.638, 2.129, 21.296], [10.121, 4.526, 16.877], [3.928, 2.382, 18.618], [2.302, 3.595, 17.052], [2.8, 0.379, 20.808], [5.523, 0.379, 21.004], [9.303, 0.377, 22.395], [0.272, 0.378, 21.0], [1.386, 5.63, 21.29], [4.815, 7.248, 18.109], [5.197, 2.128, 22.821], [6.639, 9.128, 21.294], [10.048, 0.396, 18.674], [5.525, 7.378, 21.003], [9.301, 3.878, 22.398], [8.006, 9.131, 22.769], [10.034, 7.613, 18.753], [2.798, 3.879, 20.81], [10.448, 5.629, 22.819], [6.707, 7.577, 14.071], [9.215, 1.531, 13.498], [3.548, 6.928, 14.814], [6.523, 1.975, 11.888], [0.727, 4.132, 13.56], [9.866, 4.26, 10.972], [2.764, 1.453, 13.795], [3.21, 0.712, 15.723], [8.955, 3.747, 13.062], [10.27, 6.934, 14.054], [1.982, 9.068, 17.039], [8.852, 7.62, 16.925]]}, "structure_after_r2SCAN": {"cell_angstrom": [10.5, 10.5, 28.0], "elements": "O O O O O O O O O Si O O Si Si O Si Si Si O O O O O O O Si O O O O O Si O O O O O O O O O O Si Si Si O Si O O O Si O O O Si Si O O Si Si Si O Si O Si Si O O Si O Si Si O Hf O O O O O O O Hf Hf O O O Hf Hf O Hf O O O Hf Hf O Hf O O O Hf O O O O O O Hf O O O O Hf O O Hf O Hf Hf O O O O Hf O Hf O O O O O Hf O Hf Hf O Hf Hf O Hf O Hf O O Na Na Na O Na Na Na O O Na Na O", "tags": "100100010010101110101101110110001101111000110010000000101110111110110000222121121221112121122211111112121211212221111122122112111222221221222122111111111111", "positions_angstrom": [[2.76, 2.688, 10.135], [7.977, 2.748, 6.806], [0.426, 9.484, 7.388], [2.578, 9.87, 12.25], [2.584, 2.646, 5.679], [4.185, 0.449, 6.14], [9.515, 9.741, 5.202], [1.66, 5.805, 9.824], [2.039, 4.202, 7.705], [7.746, 1.691, 8.002], [0.017, 9.404, 12.007], [6.371, 1.012, 7.545], [2.568, 1.226, 9.428], [0.568, 9.525, 5.762], [6.319, 3.54, 13.671], [5.371, 5.272, 9.608], [1.697, 5.935, 11.478], [9.56, 9.828, 8.176], [6.418, 10.2, 10.114], [1.297, 8.131, 5.265], [8.554, 5.994, 10.123], [4.019, 0.558, 9.609], [8.597, 4.931, 5.565], [8.1, 8.095, 11.583], [7.59, 2.053, 9.58], [3.573, 3.491, 11.306], [0.085, 3.268, 6.177], [7.318, 5.684, 12.472], [6.054, 6.576, 10.376], [8.351, 9.051, 7.421], [9.152, 0.88, 8.006], [5.559, 10.349, 6.798], [4.066, 2.598, 12.566], [0.247, 5.825, 12.056], [2.138, 6.81, 7.44], [1.37, 0.45, 10.203], [9.542, 9.2, 9.638], [5.399, 0.958, 14.154], [2.566, 4.588, 11.912], [9.245, 4.48, 8.149], [2.243, 1.184, 7.831], [7.773, 6.522, 7.516], [7.485, 6.634, 11.198], [3.528, 8.554, 12.061], [9.147, 3.828, 6.64], [1.614, 5.299, 5.382], [5.567, 2.177, 13.168], [8.038, 7.598, 5.179], [1.598, 0.23, 5.429], [6.657, 4.666, 8.776], [1.607, 3.85, 6.187], [4.051, 5.562, 8.698], [10.165, 6.702, 6.545], [6.602, 9.758, 5.658], [7.175, 0.977, 10.745], [1.216, 6.734, 6.105], [0.871, 1.37, 12.692], [4.442, 8.452, 13.371], [4.955, 9.75, 9.591], [2.69, 1.112, 6.262], [7.752, 4.322, 13.395], [2.614, 7.206, 11.938], [9.131, 9.301, 11.185], [4.296, 8.687, 10.606], [1.18, 0.089, 11.819], [8.066, 5.465, 8.696], [4.907, 4.18, 10.697], [8.46, 0.271, 11.463], [8.619, 6.443, 6.143], [5.19, 9.317, 8.03], [2.451, 5.576, 8.453], [8.099, 9.102, 5.809], [5.451, 3.225, 20.836], [3.982, 6.726, 22.223], [2.686, 1.479, 22.598], [4.246, 7.871, 16.228], [5.128, 8.475, 22.649], [6.42, 6.186, 16.916], [8.979, 1.666, 18.489], [7.981, 3.227, 20.646], [7.203, 3.235, 16.699], [6.568, 4.975, 21.127], [1.317, 1.478, 21.123], [6.358, 1.307, 19.081], [6.741, 8.744, 15.255], [1.525, 5.24, 14.66], [1.319, 8.477, 21.121], [1.445, 4.848, 16.511], [10.38, 1.475, 22.65], [4.802, -0.127, 18.776], [0.591, -0.112, 16.931], [2.687, 8.48, 22.596], [2.685, 4.981, 22.597], [3.982, -0.275, 22.226], [10.142, 3.27, 18.703], [5.712, 0.02, 16.935], [3.393, 3.692, 18.623], [3.346, 5.362, 17.15], [0.733, 6.59, 17.135], [8.227, 5.113, 14.725], [7.4, 8.475, 17.119], [2.732, 6.727, 20.639], [3.142, 9.762, 18.08], [5.126, 4.975, 22.649], [0.747, 8.541, 19.056], [7.936, 4.978, 22.602], [0.976, 1.524, 18.994], [7.268, 1.404, 17.391], [0.201, 3.228, 20.837], [5.85, 8.415, 18.68], [0.202, 6.728, 20.836], [10.38, 8.477, 22.649], [9.232, 6.727, 22.229], [1.385, 4.512, 18.942], [8.393, -0.235, 16.959], [8.16, 4.966, 16.778], [9.031, 5.04, 18.699], [4.861, 9.568, 15.232], [3.98, 3.224, 22.227], [7.982, -0.273, 20.644], [8.759, 8.585, 18.729], [7.938, 1.479, 22.604], [7.983, 6.726, 20.644], [2.297, 0.894, 17.244], [4.95, 4.917, 19.011], [6.569, 1.477, 21.129], [10.089, 3.847, 16.736], [3.86, 1.729, 18.5], [2.313, 2.954, 16.875], [2.731, -0.273, 20.64], [5.454, -0.273, 20.836], [9.234, -0.274, 22.227], [0.203, -0.273, 20.832], [1.317, 4.978, 21.123], [4.793, 6.607, 17.867], [5.128, 1.476, 22.653], [6.57, 8.476, 21.126], [9.976, -0.231, 18.518], [5.456, 6.726, 20.835], [9.232, 3.226, 22.23], [7.937, 8.479, 22.601], [9.969, 6.994, 18.599], [2.729, 3.227, 20.642], [10.379, 4.977, 22.651], [6.433, 6.733, 14.514], [9.236, 1.282, 13.488], [3.308, 6.545, 14.544], [6.355, 1.766, 11.816], [0.628, 3.74, 13.298], [9.808, 4.125, 10.797], [2.78, 1.372, 13.917], [3.123, 0.104, 15.573], [8.845, 3.4, 12.719], [10.154, 6.513, 14.262], [1.933, 8.417, 16.904], [8.768, 7.005, 16.783]]}, "run_times": ["melt and quench of 2 cells with the learned potential PET-MAD, 64 runs (156 atoms): 2,113 to 5,849 s each on 4 vCPUs (AMD EPYC, Intel Xeon).", "r²SCAN relaxation, 127 runs (156 atoms): 108 to 734 s each on 16 vCPUs (AMD EPYC, Intel Xeon).", "HSE06 single point, 4 runs (156 atoms): 373 to 751 s each on 16 vCPUs (AMD EPYC, Intel Xeon)."]}